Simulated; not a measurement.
{"formula": "RbTlGa2I4", "space_group": "P2/m", "property": "band gap", "method": {"name": "HSE06, without phonons or spin–orbit coupling, but for the values that name the coupling", "program": "dft", "known_error": "In our tests on ten halides of Tl or Pb, HSE06 without spin–orbit coupling missed the measured gap by 0.3 eV on average, either way."}, "notes": ["The change that spin–orbit coupling makes to the gap is from HSE06 made self-consistent with it.", "In our tests on five halides of Tl or Pb, HSE06's gap with the coupling was 0.4 to 1.0 eV narrower than the measured one.", "Coordinates of k are in the reciprocal axes of the conventional cell."], "structure": {"cell": {"a": 8.306, "b": 4.793, "c": 8.451, "beta": 109.08}, "sites": [["Rb", "1a", 0, 0, 0], ["Tl", "1e", 0.5, 0.5, 0], ["Ga", "1f", 0, 0.5, 0.5], ["Ga", "1g", 0.5, 0, 0.5], ["I", "2m", 0.2468, 0, 0.7277], ["I", "2n", 0.2629, 0.5, 0.2762]], "relaxed_in": "r²SCAN+rVV10", "starting_structure": "a calculated one from the Alexandria database"}, "values": {"band_gap_eV": 2.53, "gap_type": "indirect", "valence_top_at": "Γ", "conduction_bottom_at": "zone-boundary point k = (0.5, 0.5, −0.5)", "least_direct_gap_eV": 2.56, "least_direct_gap_at": "zone-boundary point k = (0.5, 0.5, −0.5)", "band_gap_with_spin_orbit_eV": 2.26, "gap_type_with_spin_orbit": "indirect, but nearly direct", "least_direct_gap_with_spin_orbit_eV": 2.29}, "ground_state": {"method": "r²SCAN+rVV10", "program": "dft", "energy_above_hull_meV_per_atom": 126, "band_gap_eV": 2.18, "band_gap_with_spin_orbit_eV": 1.92, "magnetic_order": "none"}, "run_times": {"this_property": ["HSE06 single point with band energies, 2 runs (8 atoms): 15 s (12 k-points, bands at 1 k-point) and 37 s (45 k-points, bands at 8 k-points) on 16 vCPUs (Intel Xeon).", "HSE06+SOC single point with band energies (8 atoms, 12 k-points, bands at 1 k-point): 73 s on 16 vCPUs (Intel Xeon).", "Together these used 33 vCPU-minutes."]}}